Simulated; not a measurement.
{"formula": "YSc3Al8", "space_group": "R3m", "property": "optical response and colour of a metal", "method": {"name": "r²SCAN", "program": "dft", "known_error": "In our tests on 21 metals, its reflectance near 633 nm missed the measured one by 4 percentage points in the median, but by 19 to 28 in copper, TiN and AuAl₂, and in an earlier test by 38 in VN."}, "notes": ["The spectrum is that of independent particles, without local fields or spin–orbit coupling. The free electrons' damping isn't calculated, but taken as 0.1 eV. The transitions between bands are smeared by 0.1 eV, and their lifetimes, which would smooth peaks and dips, are left out.", "A reflectance is a flat surface's at normal incidence, and the colour is that of its mirror reflection in daylight. They and ε are means over polarisations. The film is free-standing and has that mean ε, and the sunlight is AM1.5G. The sphere is far smaller than the wavelength, and a value for a range is a mean over photon energy.", "The lowest plasmon is taken as the first energy at which ε₁ rises through zero with an ε₂ under 2, or under 5 if that zero is sharp. The strongest peak of energy loss can lie far higher. Over 8 eV ε₁ often grazes zero, so the plasmon can be many eV wide, and another zero could have counted. Its energy hasn't been tested against measurement."], "structure": {"cell": {"a": 5.397, "c": 26.476}, "sites": [["Y", "3a", 0, 0, 0], ["Sc", "3a", 0, 0, 0.126], ["Sc", "3a", 0, 0, 0.5003], ["Sc", "3a", 0, 0, 0.6236], ["Al", "3a", 0, 0, 0.3123], ["Al", "3a", 0, 0, 0.8128], ["Al", "9b", 0.1663, 0.8337, 0.3973], ["Al", "9b", 0.1673, 0.8327, 0.8947]], "relaxed_in": "r²SCAN", "starting_structure": "a calculated one from the Alexandria database"}, "values": {"unscreened_plasma_energy_of_free_electrons_eV": 3.77, "least_unscreened_plasma_energy_over_polarisations_eV": 3.69, "polarisation_of_plasmon_and_onset": "none, as they are those of the mean ε", "lowest_plasmon_eV": 14.93, "interband_onset_eV": null, "reflectance_percent": {"450 nm": 55, "550 nm": 64, "633 nm": 64, "650 nm": 62}, "permittivity_at_633_nm": {"ε1": -0.21, "ε2": 40}, "interband_ε2": {"0.5 eV": 51, "0.75 eV": 23, "1 eV": 22, "1.25 eV": 27, "1.5 eV": 33, "2 eV": 39, "3 eV": 14, "5 eV": 9.0}, "plasmonic_quality_−ε1/ε2_at_633_nm": 0.01, "colour_CIELAB": {"L*": 84, "a*": -2, "b*": 8, "C*": 8}, "sunlight_absorbed_by_an_opaque_piece_percent": 41, "daylight_through_a_10_nm_film_percent": 16, "width_of_hyperbolic_range_eV": 0.0, "absorption_of_a_small_sphere_in_water_um2_per_um3": {"400 to 700 nm": 14, "700 to 1350 nm": 3.8}, "mean_interband_ε2_from_800_to_2500_nm": 28}, "ground_state": {"method": "r²SCAN", "program": "dft", "energy_above_hull_meV_per_atom": 7, "magnetic_order": "none"}, "notes_on_the_results": {"notes": ["The free electrons' plasma energy is 3.77 eV (3.8 across c and 3.7 along c). The mean ε₁ first rises through zero at 0.85 eV, but with an ε₂ of 24 that is too damped to count as a plasmon. The lowest zero that is sharp, or has little loss, is the plasmon at 14.93 eV.", "Up to 8 eV, the mean ε₂ of the transitions between bands has local peaks of 39 at 1.9 eV and 17 at 3.7 eV. It is already over 1 at 0.3 eV, the lowest energy that is looked at, so no onset is given. A clear window, in which it stays under 1 just above the plasmon, is looked for only where the plasmon lies under 5 eV.", "The absorption of a small sphere of it in water has no strong, clear peak between 0.5 and 5 eV, but rises to 53 μm² per μm³ by 5 eV. The sphere's plasmon needs ε₁ near −3.5 and a small ε₂.", "From 3.31 eV to 3.42 eV, ε₁ is negative for one polarisation and positive for another, and that is the widest of several such stretches. But to count as hyperbolic it has to be larger in size than ε₂ in both, and no such range is 0.05 eV wide. Within that stretch it comes nearest at 3.35 eV, where ε is 0.34 + 14i across c and −0.26 + 14i along c."]}, "run_times": {"this_property": ["r²SCAN single point with independent-particle optics (12 atoms, 256 k-points, 121 bands, k·p interpolation between the k-points): 78 s on 4 vCPUs (AMD EPYC)."]}}